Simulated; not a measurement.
{"series": "Knocking atoms off α-cristobalite SiO₂(101) with 4.9 single silanols per nm², then modified (added HCl: 2 in the cell, or 1.2 per nm²), along the normal", "what_changes": "the kicked atoms", "about": "These values are gathered from the members' own records, and the series may have further members that aren't given here. A pair of members is compared in the methods that have both. The methods disagree on it if two put it in opposite orders, each by more than any stated margin, and it's otherwise too close to tell if one is within that margin. Signs are counted likewise. A percentage is null where the mean size is within the margin. Agreement between methods doesn't show that they're right.", "quantities": [{"quantity": "the least kick that takes it off, in eV", "methods_and_checks": ["Molecular dynamics in r²SCAN in VASP, on few k-points, with each threshold found to within 3%. Where surfaces are compared, each has one site, chosen for its few bonds to the host, and beside a foreign atom if any is. It needn't be the easiest site. A group's atoms all get the same velocity, and the threshold for a recoil of just one of them could be quite different. A sample was searched again in other functionals. Three thresholds in r²SCAN were checked against electron-beam damage. A threshold's largest part is the energy to free an atom, which was checked by 24 elements' cohesive energies, without zero-point or spin–orbit terms. In r²SCAN those are a mean of 0.36 eV (6%) off, and the differences between elements 0.51 eV (25%), of which 94% have the right sign. The three thresholds meet the marks that were set beforehand, and those differences miss theirs, of 20%. Neither check has a surface of this sort, so it's unchecked."], "members": [{"member": "Cl from atom 110, with 0 bonds to the rest", "note": "Its own record lists doubts.", "r²SCAN": 6.11}, {"member": "H₂O from atom 102, with 1 bond to Si", "r²SCAN": 6.89}, {"member": "Si(OH₂) from atom 90, with 3 bonds to O", "note": "SiClO(OH) leaves. Its own record lists doubts.", "r²SCAN": 22.4}]}, {"quantity": "the frozen removal energy, in eV", "methods_and_checks": ["In VASP, on few k-points. The energy to take the kicked atoms far away with every atom frozen, theirs and the slab's, as single points on the r²SCAN structure. The slab and the free atoms are each neutral, and each the lowest that a few starting spins led to. The other methods start from r²SCAN's electronic states, and only rVV10 has long-range dispersion. Nothing relaxes, so it's more than a desorption energy. It can't be measured."], "members": [{"member": "Cl from atom 110, with 0 bonds to the rest", "note": "Its own record lists doubts.", "r²SCAN": 5.64, "r²SCAN+rVV10": 5.7, "PBEsol": 5.84, "RPBE": 5.33, "HSE06": 5.66}, {"member": "H₂O from atom 102, with 1 bond to Si", "r²SCAN": 6.22, "r²SCAN+rVV10": 6.33, "PBEsol": 6.07, "RPBE": 5.14, "HSE06": 6.3}, {"member": "Si(OH₂) from atom 90, with 3 bonds to O", "note": "Its own record lists doubts.", "r²SCAN": 22.3, "r²SCAN+rVV10": 22.54, "PBEsol": 22.36, "RPBE": 20.2, "HSE06": 22.49}], "agreement": {"margin": 0.1, "all methods": {"on_each_member's_sign": {"agree": 3, "disagree": 0}, "on_each_pair's_order": {"agree": 2, "disagree": 1}}, "r²SCAN+rVV10 against r²SCAN": {"on_each_member's_sign": {"agree": 3, "disagree": 0}, "on_each_pair's_order": {"agree": 3, "disagree": 0}, "mean_difference": 0.137, "mean_absolute_difference_as_percent_of_the_mean_size": 1.2, "mean_absolute_difference_in_changes_between_members_as_percent_of_their_mean_size": 1.1}, "PBEsol against r²SCAN": {"on_each_member's_sign": {"agree": 3, "disagree": 0}, "on_each_pair's_order": {"agree": 3, "disagree": 0}, "mean_difference": 0.0367, "mean_absolute_difference_as_percent_of_the_mean_size": 1.2, "mean_absolute_difference_in_changes_between_members_as_percent_of_their_mean_size": 2.1}, "RPBE against r²SCAN": {"on_each_member's_sign": {"agree": 3, "disagree": 0}, "on_each_pair's_order": {"agree": 2, "disagree": 1}, "mean_difference": -1.16, "mean_absolute_difference_as_percent_of_the_mean_size": 10.2, "mean_absolute_difference_in_changes_between_members_as_percent_of_their_mean_size": 10.7}, "HSE06 against r²SCAN": {"on_each_member's_sign": {"agree": 3, "disagree": 0}, "on_each_pair's_order": {"agree": 3, "disagree": 0}, "mean_difference": 0.0967, "mean_absolute_difference_as_percent_of_the_mean_size": 0.8, "mean_absolute_difference_in_changes_between_members_as_percent_of_their_mean_size": 1.0}}}]}